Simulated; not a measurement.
{"formula": "KH2PO2", "space_group": "C2/c", "property": "large polarons", "method": {"name": "r²SCAN, by Fröhlich's model and Feynman's solution of it, from the band masses, the Born charges and the vibrations at Γ", "program": "dft", "known_error": "In our tests on six simple semiconductors and halides, the electrons' coupling lay within 20% of the value that follows from measurements in five (listed by Devreese, arXiv:cond-mat/0004497) and was half of it in CuCl (whose measured phonon we took from memory), and holes, edges of d or f bands and compounds of Pb, Bi or Po weren't tested."}, "notes": ["Masses are in electron masses, at the polar phonons' energy from each band edge, and α is the Fröhlich coupling. The model leaves out short-range forces, which can trap a carrier whatever its α.", "Here k is in the reciprocal vectors of the cell that is given.", "The remaining notes are on the crystal's structure and ground state.", "The gap in r²SCAN is typically 20 to 30% too narrow, by our tests."], "caution": "Some of these results are doubtful; see the notes after them.", "structure": {"cell": {"a": 7.325, "b": 7.235, "c": 7.164, "beta": 117.08}, "sites": [["K", "4e", 0, 0.1428, 0.25], ["H", "8f", 0.1331, 0.4457, 0.9064], ["P", "4e", 0, 0.6781, 0.25], ["O", "8f", 0.1216, 0.2143, 0.6643]], "relaxed_in": "r²SCAN", "starting_structure": "a measured one from the Crystallography Open Database"}, "values": {"electron_frohlich_coupling": 5.04, "electron_polaron_binding_meV": 203, "electron_polaron_mass_m_e": null, "hole_frohlich_coupling": 9.72, "hole_polaron_binding_meV": null, "hole_polaron_mass_m_e": null, "mean_longitudinal_polar_phonon_meV": 38}, "ground_state": {"method": "r²SCAN", "program": "dft", "energy_above_hull_meV_per_atom": 35, "magnetic_order": "none"}, "notes_on_the_results": {"notes": ["ε∞ is 2.31 and ε₀ is 4.43, and 1/ε∞ − 1/ε₀, as a mean over directions, is 0.208. The longitudinal polar modes that screen most lie between 24 and 148 meV. One mean stands for them only roughly.", "Electrons, at the zone-boundary point k = (0, 1, 0): the conductivity mass is 1.2, and α uses ⟨√m⟩² = 1.4. Summed over the polar modes, α is 5.04, and with a mean phonon of 37 meV the length √(ħ/2mω) is 8.4 Å. The polaron is bound by 203 meV, and its mass is 11. With the band's anisotropy, the coupling is taken to add to the polaron's mass as α = 6.44 would in a round band. By direction and band, the masses run from about 0.58 to 6.1 or more, so one mass stands for them only roughly. The polaron's mass counts as no value, since at so strong a coupling it rises steeply with any error in α, and the carrier may trap itself.", "Holes, at the zone-boundary point k = (0, 1, 0): the conductivity mass is 4.1, and α uses ⟨√m⟩² = 5.4. Summed over the polar modes, α is 9.72, and with a mean phonon of 37 meV the length √(ħ/2mω) is 4.4 Å. The polaron is bound by 480 meV, and its mass is 1400. With the band's anisotropy, the coupling is taken to add to the polaron's mass as α = 12.50 would in a round band. By direction and band, the masses run from about 2.1 to 31 or more, so one mass stands for them only roughly. The polaron's binding and mass count as no value, since so strongly coupled a carrier may well trap itself and hop, which a large polaron's model doesn't describe."]}, "run_times": {"this_property": ["r²SCAN DFPT Γ-point phonons, permittivity and Born charges with their ground state (12 atoms, 75 k-points, further k-points of its own for the field's response): 32 s on 16 vCPUs (Intel Xeon).", "r²SCAN single point with band energies (12 atoms, 75 k-points, bands at 105 k-points): 4 s on 16 vCPUs (Intel Xeon).", "Together these used 9.6 vCPU-minutes."]}}